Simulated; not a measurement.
{"material": "amorphous W₇₁Zr₂₉", "nominal_atomic_percent": {"W": 71.0, "Zr": 29.0}, "how_its_cells_were_made": "The learned potential PET-MAD-S 1.6 cooled 6 melts of about 100 atoms (starting temperature 2900 to 3200 K) at 23 to 25 K/ps, with its pressure corrected to DFT's, to 45% of their starting temperature, and then to 300 K in a few ps. VASP, in r²SCAN at one k-point, without spin, then relaxed each glass's atoms and volume at 0 K. So fast a quench leaves more disorder than a real glass has, and the composition may really crystallise or unmix.", "cell": "Number 1 of 6. One cell's values scatter about the glass's.", "atoms_in_the_cell": {"W": 71, "Zr": 29}, "structure": {"method": "A learned potential's quench, relaxed in r²SCAN by VASP.", "cubic_cell_side_angstrom": 12.228, "positions_angstrom": {"W": [[9.85, 10.8, 7.54], [3.46, 3.62, 11.09], [3.37, 4.6, 3.21], [7.58, 4.22, 11.2], [3.38, 8.3, 7.46], [10.24, 8.28, 0.71], [6.18, 1.44, 7.4], [10.36, 10.96, 1.4], [5.46, 5.62, 10.93], [3.33, 2.57, 1.4], [9.9, 11.74, 4.7], [9.21, 9.25, 3.32], [7.87, 2.74, 1.52], [3.94, 0.01, 2.82], [7.24, 9.03, 8.7], [10.47, 1.29, 1.99], [1.14, 7.5, 0.42], [0.54, 3.25, 1.62], [6.1, 0.3, 1.24], [11.23, 6.61, 5.95], [10.11, 4.32, 5.16], [1.76, 1.6, 6.42], [11.42, 5.79, 1.01], [0.42, 4.72, 11.1], [7.23, 5.97, 8.75], [1.73, 9.01, 9.83], [3.91, 10.48, 9.69], [9.92, 6.61, 3.37], [12.01, 5.85, 8.66], [8.91, 2.2, 4.14], [8.18, 0.01, 2.75], [0.15, 9.98, 12.13], [1.92, 11.78, 4.53], [0.24, 8.7, 7.68], [4.97, 8.0, 9.67], [7.57, 0.36, 5.63], [2.67, 2.08, 3.9], [10.65, 9.09, 5.39], [4.23, 5.68, 7.64], [7.79, 4.75, 3.56], [5.79, 7.53, 6.74], [7.78, 11.86, 8.52], [5.67, 7.72, 0.22], [11.81, 10.79, 9.23], [5.64, 2.81, 0.1], [1.57, 6.37, 6.88], [3.39, 6.84, 5.04], [5.4, 5.3, 4.89], [8.62, 0.49, 0.06], [9.64, 4.88, 7.69], [11.95, 10.91, 3.44], [7.88, 7.64, 10.78], [12.06, 11.5, 6.23], [6.26, 11.05, 3.8], [2.33, 4.26, 5.6], [3.35, 9.18, 11.88], [10.26, 3.95, 2.54], [8.4, 3.0, 9.1], [2.2, 5.06, 0.82], [9.84, 0.74, 9.64], [1.63, 11.67, 10.57], [4.34, 3.0, 6.37], [11.23, 3.19, 9.32], [0.47, 1.06, 8.63], [12.14, 3.86, 6.81], [11.47, 0.35, 11.58], [9.71, 5.51, 10.35], [1.28, 2.16, 11.2], [4.9, 9.95, 1.65], [4.29, 0.41, 5.63], [11.91, 8.28, 2.63]], "Zr": [[11.53, 7.74, 10.57], [6.49, 7.6, 3.32], [7.76, 9.63, 5.79], [8.28, 6.68, 5.75], [0.6, 5.45, 3.73], [2.26, 10.96, 7.41], [6.22, 10.44, 11.12], [4.17, 9.64, 4.71], [1.08, 0.48, 1.58], [7.33, 3.73, 6.33], [2.1, 10.03, 2.15], [5.54, 4.98, 1.66], [3.4, 7.4, 2.23], [9.95, 1.69, 6.91], [7.7, 9.67, 1.14], [10.22, 3.16, 11.97], [2.05, 3.75, 8.6], [3.74, 0.14, 12.08], [5.48, 3.59, 9.06], [9.39, 10.27, 10.73], [11.99, 1.92, 4.35], [8.37, 6.02, 0.98], [2.63, 6.41, 10.17], [1.29, 8.79, 5.01], [5.84, 2.24, 3.68], [6.55, 1.12, 10.42], [5.43, 10.7, 7.35], [3.56, 1.12, 8.87], [9.71, 7.88, 8.23]]}}, "density": {"method": "The volume that VASP's r²SCAN gave after the learned potential's quench.", "known_error": "Against 31 measured amorphous metals it was 3% high on average, and its root-mean-square error in a change was 9%.", "g_per_cm3": 14.3}, "resistivity": {"method": "Calculated by the Kubo–Greenwood formula, in r²SCAN without spin, by our plane-wave PAW DFT code, at 500 eV on a shifted 3×3×3 mesh. The formula's delta function is broadened to a half-width of 0.1 eV at 1/e of its height. The conductivity is averaged over the axes. The structure is VASP's relaxed one, with no thermal motion, so the temperature enters only by the Fermi function. Spin–orbit coupling, localisation beyond the cell, and a real sample's impurities, voids and surfaces are left out.", "known_error": "It narrowly missed our bar on 93 measured amorphous metals with under 40% of Mn, Fe and Co. It was about 10% low on average, and the root-mean-square error of the logarithm was 26% (32% among films), against 53% for one constant. By a split made afterwards, the 71 that are based on transition metals give 21% against 28%, with 83% of clearly different pairs in the right order, where our bar is 85%. All ten that measure over 300 µΩ cm came out at 0.4 to 0.7 of that. Only one of the 93 held nitrogen, and none was a boride or phosphide of an early transition metal.", "cautions": ["Some of these results are doubtful; see the notes after them."], "at_300_k_microohm_cm": 131.0, "at_other_broadenings_microohm_cm": {"0.05 eV": 136.0, "0.2 eV": 135.0, "0.4 eV": 135.0}, "notes_on_the_results": {"cautions": ["In this cell, Bragg reflections are stronger than in most of our glasses, and such partial order can lower the resistivity.", "Among the checked alloys that were calculated at 100 to 200 µΩ cm, one constant did as well as this method (22%), so a small difference from another such alloy may not be real."]}}, "density_of_states": {"method": "Our sums over the same levels, in r²SCAN without spin, by our plane-wave PAW DFT code, each broadened by exp(−x²/s²) with s = 0.15 eV, and counting both spins.", "known_error": "It wasn't checked against measurements. A measured Sommerfeld coefficient is larger than the bare one, by the electrons' coupling to vibrations and spins.", "at_the_fermi_level_per_ev_and_atom": 0.82}, "run_times": ["r²SCAN ground state and Kubo–Greenwood sums in our DFT code (100 atoms): 333 s on 16 vCPUs (AMD EPYC)."]}